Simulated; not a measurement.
{"formula": "LaY9Sc2", "space_group": "P4/mmm", "property": "magnetic ground state among collinear orders", "method": {"name": "r²SCAN", "program": "dft", "known_error": "On metals with no moment on V to Ni or in an f shell in our tests, it told rightly whether a magnet has a net moment or is an antiferromagnet in 4 of 7, gave moments to 7 of 18 that have no magnetic order, and made weak magnets' moments several times too large. Its competing phases and elements may have used any of our builds. Put on one zero, their energies agreed within 0.13 meV per atom in nine of ten, but about one magnetic run in fifty ended in another state."}, "notes": ["The moments are spins alone, and a site's is that within a sphere whose radius is about 0.4 of its atom's shortest bond.", "A label such as Y1 counts that element's sites, in the structure's order."], "caution": "Some of these results are doubtful; see the notes after them.", "structure": {"cell": {"a": 5.059, "c": 15.195}, "sites": [["La", "1a", 0, 0, 0], ["Y", "1c", 0.5, 0.5, 0], ["Y", "2e", 0, 0.5, 0.5], ["Y", "2h", 0.5, 0.5, 0.3391], ["Y", "4i", 0, 0.5, 0.1769], ["Sc", "2g", 0, 0, 0.3367]], "relaxed_in": "r²SCAN", "starting_structure": "a calculated one from the Alexandria database"}, "values": {"magnetic_order": "antiferromagnetic", "kind_of_order_is_decided_in_this_method": true, "net_moment_μB_per_formula_unit": 0.0, "site_moments_μB": {"La": [0.18, -0.18], "Y1": [0.39, -0.39], "Y3": [0.08, -0.08], "Y4": [0.08, -0.08]}, "list_of_orders": [{"order": "spins opposed in none of the La–Y1 pairs at 3.58 Å and all of the La–Y4 pairs at 3.69 Å (0.2 to 0.6 μB on only 2/3 of the Y and 0.4 μB on Sc)", "energy_meV_per_magnetic_atom": -96}, {"order": "parallel spins (0.2 to 0.6 μB on only 7/9 of the Y)", "energy_meV_per_magnetic_atom": 0}]}, "ground_state": {"method": "r²SCAN", "program": "dft", "energy_above_hull_meV_per_atom": 76}, "notes_on_the_results": {"notes": ["By their coarse meshes of k-points, the list's energies can be several meV off.", "Spins are opposed in all of the Y1–Y1 pairs at 5.06 Å and in none at 7.15 Å. The spins form alternating (110) layers, 3.6 Å apart. DFT often gives a metal weak moments that the real one lacks, so this one's may not be real.", "This is the lowest state found from 27 collinear starts. The list's distances and energies, per magnetic atom, are from rougher runs with fewer k-points, on one structure close to the final one. The order that ends lowest has half of La–Y1 at 3.58 Å opposed. With the two compared states relaxed and with the full k-points, this state lies 82 meV per magnetic atom below parallel spins. The order that is lowest in the list ends 55 meV per magnetic atom above this one. The atoms that count as magnetic here are 1/9 of the Y.", "In its magnetic order, a distortion shifts atoms by up to 0.02 Å, which is averaged out in the structure that is given."]}}